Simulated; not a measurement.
{"formula": "CsCdAsO4", "space_group": "P2_1/m", "property": "lattice thermal conductivity", "of": {"temperature_K": 300}, "method": {"name": "the phonons' Boltzmann equation with three-phonon, four-phonon and isotope scattering, and wave-like tunnelling between branches, on forces from r²SCAN", "program": "The DFT code, phono3py 4.13 and FourPhonon 1.3, with our own scripts for the force constants", "known_error": "In our tests near 300 K, some in PBEsol, crystals that were too anharmonic for this method or had imaginary modes came out at 0.3 to 4 times the measured value."}, "notes": ["The crystal is taken as perfectly ordered, and any mixing of its elements on one kind of site, as in a solid solution, would usually lower the conductivity, and greatly if their masses differ widely.", "An element's sites are numbered in the order in which the structure lists them.", "Wavevectors q are in the reciprocal axes of the conventional cell.", "The remaining notes are on the crystal's structure and ground state.", "The gap in r²SCAN is typically 20 to 30% too narrow, by our tests."], "caution": "Some of these results are doubtful; see the notes after them.", "values": {"conductivity_W_per_m_K": null}, "structure": {"cell": {"a": 5.693, "b": 5.955, "c": 7.877, "beta": 107.77}, "sites": [["Cs", "2e", 0.2063, 0.25, 0.4381], ["Cd", "2e", 0.2983, 0.25, 0.9652], ["As", "2e", 0.7503, 0.25, 0.8534], ["O", "2e", 0.9164, 0.25, 0.7087], ["O", "2e", 0.9547, 0.25, 0.0592], ["O", "4f", 0.4508, 0.5291, 0.1735]], "relaxed_in": "r²SCAN", "starting_structure": "a calculated one from the Alexandria database"}, "ground_state": {"method": "r²SCAN", "program": "dft", "energy_above_hull_meV_per_atom": 23, "magnetic_order": "none"}, "notes_on_the_results": {"notes": ["The conductivity isn't settled, since at 300 K the calculated widths of its phonons are on average 8.9% of their frequencies, and we trust this perturbation theory only up to 8%. The fitted force constants give no imaginary phonon.", "The solution itself came to 1.01 W/(m K), as a mean over directions. That and the figures below may be far off, and count as no values. In our tests, crystals that were too anharmonic mostly came out at 0.4 to 0.9 times their measured conductivities, but CuI at 4 times. The force constants were fitted to the forces in 100 randomly displaced supercells, with Born charges found by perturbation theory with r²SCAN.", "By direction, the solution came to 1.05 W/(m K) along a, 1.20 along b and 0.84 along c, and its principal values are 0.75, 1.07 and 1.20. The lowest lies 14° from the normal to a and b.", "The heat capacity is 1.82 MJ/(m³ K). In displacements as large as classical thermal motion's, the cubic forces are 17% of the harmonic ones. The strongest bonds set that figure, which says little of a loosely held atom. Over all the modes, most of which carry little heat, the phonons' widths are on average 8.9% of their frequencies. Four-phonon collisions make 17% of the scattering of those that carry the heat.", "Half of the heat is carried by phonons below 32 cm⁻¹, and nine tenths below 120, in a spectrum that reaches 869 and whose widest gap runs from 486 to 727. Half is carried by free paths of over 7.8 nm, in modes that hold 1.3% of the heat capacity. Half is carried by phonons that are faster than 1.7 km/s, and half by those that live longer than 4.2 ps. These medians follow whichever modes still carry the heat, so more scattering can raise them.", "By frequency, in steps of 50 cm⁻¹ from zero, the shares of the heat are 68, 20, 2, 1, 1, 0, 1 and 2%, with 5% above 400. By branch, counted from the lowest at each wavevector, the first 6 carry 23, 23, 20, 7, 4 and 3%, and the other 36 together 20%.", "These are the 8 modes with the largest shares of the heat on this mesh of 567 wavevectors, each with its number of equivalent wavevectors, its frequency, speed and lifetime, and their joint share: branch 3 at q = (0, 0, 1/7), ×2, 23 cm⁻¹, 3.5 km/s, 15 ps, 2.4%; branch 3 at q = (0, 1/9, 0), ×2, 21 cm⁻¹, 3.2 km/s, 15 ps, 2.1%; branch 3 at q = (0, 1/9, 1/7), ×4, 27 cm⁻¹, 3.0 km/s, 9.9 ps, 2.0%; branch 2 at q = (1/9, 0, −1/7), ×2, 15 cm⁻¹, 2.5 km/s, 20 ps, 1.9%; branch 2 at q = (1/9, 1/9, 0), ×4, 20 cm⁻¹, 2.2 km/s, 14 ps, 1.7%; branch 1 at q = (1/9, 1/9, −1/7), ×4, 16 cm⁻¹, 2.0 km/s, 16 ps, 1.6%; branch 2 at q = (1/9, 0, 0), ×2, 10 cm⁻¹, 2.4 km/s, 18 ps, 1.5%; branch 2 at q = (0, 1/9, 1/7), ×4, 19 cm⁻¹, 2.0 km/s, 15 ps, 1.5%. The modes nearest Γ also stand for the longer waves that the mesh misses, so their shares, and those of the lowest frequencies, depend on the mesh. The four-phonon rates are sampled at random, so the lifetime and share of a mode that is scattered mostly that way can be far off.", "It would be 17% higher without four-phonon scattering, the same with one isotope of each element, and the same by relaxation times, which treat every collision as resisting the flow. Tunnelling between modes gives 26% of it, or 0.26 W/(m K), which is left out of the shares of the heat above. Our own correction for the longest sound waves, which phono3py's mesh samples poorly, gives 9% of the conductivity. In grains of 100 nm, whose walls scatter every phonon, it is 0.90 W/(m K), or 89% as much. That includes 0.26 W/(m K) of tunnelling, which was calculated again with the walls' scattering added to the modes' widths. Of the heat in those grains, tunnelling aside, half is carried below 38 cm⁻¹ and nine tenths below 189, and the lowest three branches carry 61%. With tunnelling, the conductivity within such a grain is 0.99 W/(m K) along a, 1.08 along b and 0.71 along c. Tunnelling isn't calculated again for the mean values without four-phonon scattering and with one isotope of each element, but is held at 0.26 W/(m K).", "By the fitted force constants, the lowest optical mode at Γ is 44 cm⁻¹, moving the atoms mostly along a, with 64% of its kinetic energy on Cs and 19% on Cd; and the lowest mode of the waves that double the cell, at q = (1/2, 0, 0), is 23 cm⁻¹, moving the atoms mostly along b, with 38% of its kinetic energy on Cs, 30% on As and 26% on O (12% on O3 and 11% on O2). Under 40 cm⁻¹ the fit can be off by tens of cm⁻¹, and can hide a weak instability. A mode can be low because its atoms are heavy, so these shares needn't show which atom is held most loosely.", "At 300 K its phonons are strongly damped. Heat then also shifts their frequencies, which is left out, and can change the value by a third or more.", "A separate calculation of its harmonic spectrum, by frozen waves, found no imaginary mode at its own wavevectors.", "The remaining notes are on the crystal's structure and ground state.", "The crystal lies 23 meV per atom above another structure of this formula, one built by analogy with a form of KCdAsO₄, in space group R-3."]}, "run_times": {"this_property": ["Drawing of randomly displaced supercells: 2 s on 4 vCPUs (AMD EPYC).", "r²SCAN single point, 46 runs: from 12 s (42 atoms, 4 k-points) to 35 s (42 atoms, 2×2×2 k-mesh) on 4 vCPUs (Intel Xeon), summing to 18 min.", "r²SCAN single point, 58 runs: from 8 s (56 atoms, 6 k-points) to 29 s (70 atoms, 6 k-points) on 16 vCPUs (Intel Xeon), summing to 16 min.", "r²SCAN DFPT permittivity and Born charges with their ground state (14 atoms, 36 k-points, further k-points of its own for the field's response): 16 s on 16 vCPUs (Intel Xeon).", "phono3py and FourPhonon, phonon Boltzmann transport with three-phonon scattering and randomly sampled four-phonon processes, after a fit of force constants to given forces (14 atoms, 567 three-phonon q-points): 5.8 min on 16 vCPUs (AMD EPYC).", "Together these used 7.1 vCPU-hours."]}}